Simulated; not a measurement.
{"formula": "Sr3Ag4In2", "space_group": "C2/m", "property": "optical response and colour of a metal", "method": {"name": "r²SCAN", "program": "dft", "known_error": "In our tests on 21 metals, its reflectance near 633 nm missed the measured one by 4 percentage points in the median, but by 19 to 28 in copper, TiN and AuAl₂, and in an earlier test by 38 in VN."}, "notes": ["The spectrum is that of independent particles, without local fields or spin–orbit coupling. The free electrons' damping isn't calculated, but taken as 0.1 eV. The transitions between bands are smeared by 0.1 eV, and their lifetimes, which would smooth peaks and dips, are left out.", "A reflectance is a flat surface's at normal incidence, and the colour is that of its mirror reflection in daylight. They and ε are means over polarisations. The film is free-standing and has that mean ε, and the sunlight is AM1.5G. The sphere is far smaller than the wavelength, and a value for a range is a mean over photon energy.", "r²SCAN puts the filled d bands of Ag too high, so any transitions from them begin too low, in a true metal by some tenths of an eV.", "The lowest plasmon is taken as the first energy at which ε₁ rises through zero with an ε₂ under 2, or under 5 if that zero is sharp. The strongest peak of energy loss can lie far higher. Over 8 eV ε₁ often grazes zero, so the plasmon can be many eV wide, and another zero could have counted. Its energy hasn't been tested against measurement."], "values": {"unscreened_plasma_energy_of_free_electrons_eV": 3.22, "least_unscreened_plasma_energy_over_polarisations_eV": 2.57, "polarisation_of_plasmon_and_onset": "in the direction in which the crystal conducts best", "lowest_plasmon_eV": 8.49, "interband_onset_eV": null, "reflectance_percent": {"450 nm": 65, "550 nm": 68, "633 nm": 64, "650 nm": 64}, "permittivity_at_633_nm": {"ε1": -9.4, "ε2": 15}, "interband_ε2": {"0.5 eV": 79, "0.75 eV": 50, "1 eV": 34, "1.25 eV": 24, "1.5 eV": 20, "2 eV": 15, "3 eV": 4.3, "5 eV": 4.3}, "plasmonic_quality_−ε1/ε2_at_633_nm": 0.62, "colour_CIELAB": {"L*": 86, "a*": -5, "b*": 2, "C*": 5}, "sunlight_absorbed_by_an_opaque_piece_percent": 34, "daylight_through_a_10_nm_film_percent": 33, "width_of_hyperbolic_range_eV": 0.0, "absorption_of_a_small_sphere_in_water_um2_per_um3": {"400 to 700 nm": 34, "700 to 1350 nm": 5.6}, "mean_interband_ε2_from_800_to_2500_nm": 38}, "structure": {"cell": {"a": 11.729, "b": 4.879, "c": 9.36, "beta": 112.02}, "sites": [["Sr", "2a", 0, 0, 0], ["Sr", "4i", 0.3619, 0, 0.3066], ["Ag", "4i", 0.0914, 0, 0.4242], ["Ag", "4i", 0.2727, 0, 0.9337], ["In", "4i", 0.3399, 0, 0.671]], "relaxed_in": "r²SCAN", "starting_structure": "a calculated one from the Alexandria database"}, "ground_state": {"method": "r²SCAN", "program": "dft", "energy_above_hull_meV_per_atom": 48, "magnetic_order": "none"}, "notes_on_the_results": {"notes": ["The free electrons' plasma energy is 3.22 eV (4.0 along b, 3.0 along c and 2.6 perpendicular to the bc plane). The plasmon is given for light polarised in the direction in which the crystal conducts best. That polarisation's ε₁ first rises through zero at 4.26 eV, but with an ε₂ of 3.4 that is too damped to count as a plasmon. With such a loss a zero counts only if its width is under a fifth of its energy, and this one's width is 2.97 eV. The lowest zero that is sharp, or has little loss, is the plasmon at 8.49 eV.", "Up to 8 eV, the mean ε₂ of the transitions between bands has a local peak of 4.3 at 5.0 eV. For light polarised in the direction in which the crystal conducts best, the ε₂ of the transitions between bands is already over 1 at 0.3 eV, the lowest energy that is looked at, so no onset is given. A clear window, in which it stays under 1 just above the plasmon, is looked for only where the plasmon lies under 5 eV.", "At 633 nm, depending on the polarisation, the reflectance runs from 59 to 68%, a contrast of 9 points.", "Between 0.5 and 5 eV, a small sphere of it in water absorbs with its most prominent peak at 3.48 eV, where its cross-section for each volume is 90 μm² per μm³ and ε is −2.3 + 3.6i for the polarisation that absorbs most. The sphere's plasmon needs ε₁ near −3.5 and a small ε₂.", "From 4.26 eV to 5.02 eV, ε₁ is negative for one polarisation and positive for another, and that is the widest of several such stretches. But to count as hyperbolic it has to be larger in size than ε₂ in both, and no such range is 0.05 eV wide. Within that stretch it comes nearest at 4.53 eV, where ε is −0.40 + 3.6i perpendicular to the ab plane and 0.35 + 3.4i along a."]}, "run_times": {"this_property": ["r²SCAN single point with independent-particle optics (9 atoms, 240 k-points, 120-point k-mesh for the optics, 150 bands, k·p interpolation between the k-points): 2.1 min on 4 vCPUs (AMD EPYC)."]}}